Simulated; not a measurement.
{"formula": "Sr2Si2Se5", "space_group": "P2_1/c", "property": "point defect", "of": {"defect": "As on Se's site", "site": ["Se", "4e", 0.0937, 0.0845, 0.9386]}, "method": {"name": "r²SCAN+rVV10 supercell at one k-point, searched from several starting structures in PBEsol, corrected for its size, and set against HSE06's band edges", "program": "VASP 6.6.1, with our DFT code for the band edges and the permittivity, and pydefect 0.10.1 for the correction", "known_error": "Twenty-four acceptors' levels were 0.26 eV from measured ones on average, and mostly too deep; formation energies were 0.5 eV off for Schottky and Frenkel pairs, nearly all in halides, and a like calculation of neutral oxygen vacancies was 0.8 eV off."}, "notes": ["Charges from +1 to −1 were calculated, in a supercell of 72 atoms whose images lie 12.0 Å apart. There, at one mean-value k-point, away from Γ, VASP relaxed twelve defect structures with PBEsol, and then, with r²SCAN+rVV10, the best at each charge that the defect held. A relaxation stops, often at its first step in the second functional, once it is predicted to gain under 4 meV more in the first or 8 meV in the second, and that gain is counted. One that runs out of steps may have up to 50 meV left. The size correction (after Kumagai and Oba) uses a static permittivity of 10.3 to 12.6 by axis. Of three sites it is on the one that is lowest at a charge of −1, by 0.54 and 0.83 eV in PBEsol. Its other charges were started only there, and on another site its levels may differ. Of the five sites that Se has, only three were calculated.", "The remaining notes are on the crystal's structure and ground state.", "The gap in r²SCAN+rVV10 is typically 20 to 30% too narrow, by our tests."], "caution": "Some of these results are doubtful; see the notes after them.", "values": {"host_band_gap_eV": 2.85, "stable_charges": [1, 0, -1], "transition_levels": [{"charges": "+1/0", "above_valence_band_eV": 0.92, "below_conduction_band_eV": 1.93}, {"charges": "0/-1", "above_valence_band_eV": 0.94, "below_conduction_band_eV": 1.91}], "formation_energy_with_fermi_level_at_valence_band_top_eV": {"+1": 0.13, "0": 1.05, "-1": 1.99}, "formation_energy_with_fermi_level_in_mid_gap_eV": 0.56, "growth_for_these_energies": {"favours_the_defect": "most", "chemical_potentials_from_elements_at_0_K_eV": {"As": -0.09, "Se": -0.72}, "in_equilibrium_with": ["solid Sr₂SiSe₄ from our own calculations", "solid SiAs (structure by analogy)"]}, "unpaired_electrons": {"+1": 0, "0": 1, "-1": 0}, "capture_of_a_carrier": {"charge_before": 0, "captures": "electron", "zero_phonon_line_eV": 1.91, "relaxation_energy_eV": 0.43, "mean_phonon_energy_meV": 29, "huang_rhys_factor": 14.7, "classical_barrier_to_nonradiative_capture_eV": 1.26, "emission_peak_if_radiative_eV": 1.48, "emission_width_at_300_K_eV": 0.37}}, "structure": {"cell": {"a": 8.367, "b": 12.18, "c": 12.033, "beta": 130.97}, "sites": [["Sr", "4e", 0.0165, 0.1614, 0.4681], ["Sr", "4e", 0.4546, 0.6987, 0.521], ["Si", "4e", 0.161, 0.0507, 0.1583], ["Si", "4e", 0.49, 0.0174, 0.6911], ["Se", "4e", 0.0735, 0.2001, 0.2193], ["Se", "4e", 0.0937, 0.0845, 0.9386], ["Se", "4e", 0.2602, 0.5557, 0.9646], ["Se", "4e", 0.3311, 0.5086, 0.2872], ["Se", "4e", 0.4732, 0.7055, 0.7935]], "relaxed_in": "r²SCAN+rVV10", "starting_structure": "a guess, made by putting other elements into another crystal's structure, and relaxing or resizing it with learned potentials"}, "ground_state": {"method": "r²SCAN+rVV10", "program": "our DFT code", "energy_above_hull_meV_per_atom": 0, "magnetic_order": "none"}, "notes_on_the_results": {"notes": ["Aligned by the mean electrostatic potential, HSE06's valence-band top lies 0.31 eV below r²SCAN+rVV10's, and its conduction-band bottom 0.19 eV above r²SCAN+rVV10's, whose gap is 2.35 eV with the supercell's settings. Unless it is said below, a deep level stays put while those edges move, so its depth changes by that edge's shift.", "At a charge of −1, it has 2 Si at 2.31 Å, where Se had 2 Si at 2.31 to 2.35 Å. At a charge of 0, with one unpaired electron and 58% of the atoms' spin on one As, it has 2 Si at 2.37 Å, where Se had 2 Si at 2.31 to 2.35 Å. At a charge of +1, it has 2 Si at 2.40 to 2.43 Å and 1 Se at 2.45 Å, where Se had 2 Si at 2.31 to 2.35 Å, and one Se atom has moved 1.4 Å towards the defect's site.", "At a charge of 0 the defect can capture an electron from the conduction-band bottom, which frees 1.91 eV. The atoms then move, by 4.0 amu^½ Å in mass-weighted distance, and give 0.43 eV to phonons, so the emission peaks at 1.48 eV. Of that relaxation, 0.13 eV is the correction for the cell's size, mostly for the ions' polarisation beyond it. The motion and its forces are only those within the cell. By the forces that set off that motion, the phonons' mean energy is 29 meV, and so the Huang–Rhys factor is 15. That makes the band 0.27 eV wide at half its height in the cold, and 0.37 eV at 300 K. The two states' parabolas cross 1.3 eV up, which is the classical barrier to capture without light. Any error in HSE06's gap passes into these energies. Stiff modes rule the phonons' mean energy, so the Huang–Rhys factor is a lower bound. The electron is taken from its band's edge, though by this method it first traps itself in this crystal, by perhaps 0.22 eV, which would lower the zero-phonon line by as much. In our tests in GaN, this method's emission peaks were 0.15 to 0.9 eV too low.", "With the Fermi level less than 0.86 eV below the conduction-band bottom its energy is below zero, so it would form until it had pushed the Fermi level back.", "The charge 0 is stable by only 0.01 eV, which is within this method's error, so it may not be stable at all. Only the nearest neighbours are listed, so longer bonds may be left out. HSE06 often makes so wide a gap too narrow, by a few tenths of an eV or, in the widest, by over 2 eV, so levels may lie further from one edge or both than is given, and one just inside the true gap may be missed. The edges' error also passes into the formation energies of charged states, and of those with a shallow or localised carrier."]}, "run_times": {"this_property": ["Our DFT code, r²SCAN single point (36 atoms, 12 k-points): 27 s on 4 vCPUs (AMD EPYC).", "Our DFT code, r²SCAN single point (36 atoms, 54 k-points): 24 s on 16 vCPUs (AMD EPYC).", "Our DFT code, r²SCAN single point with band energies, 4 runs (36 atoms): from 17 s (12 k-points, bands at 15 k-points) to 50 s (12 k-points, bands at 55 k-points) on 16 vCPUs, summing to 2.3 min.", "Our DFT code, HSE06 single point with band energies (36 atoms, 8 k-points, bands at 6 k-points): 12 min on 32 vCPUs (Intel Xeon).", "Our DFT code, r²SCAN DFPT Γ-point phonons, permittivity and Born charges with their ground state (36 atoms, 24 k-points, further k-points of its own for the field's response): 7.5 min on 16 vCPUs (Intel Xeon).", "pydefect, finite-size charge corrections, 13 runs: 2 to 4 s each on 4 vCPUs, summing to 31 s.", "Its runs, timed or not, include those on the perfect crystal, and any on an element, but not those behind its hull of competing phases."]}}